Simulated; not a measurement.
{"formula": "CeCmZr2O7", "space_group": "Imma", "property": "Bader charges", "method": {"name": "r²SCAN+U (U = 1 eV on Ce), with Bader's analysis of the density", "program": "our DFT code", "known_error": "In our tests on over 100 crystals, our DFT code's and VASP's mean charges of an element differed by 0.01 e in the median, and by about 0.3 e at most, in perchlorates, where our DFT code's match a calculation with all the electrons."}, "notes": ["A Bader charge is not an oxidation state: in a salt it's usually smaller, and in an alloy it also counts how the atoms share the space.", "Our own script averages the atoms' charges, and gives any maximum of the density on a bond between two like atoms of a non-metal or metalloid to those atoms.", "The values leave out spin–orbit coupling.", "The remaining notes are on the crystal's structure and ground state.", "Nearly all the compounds of Cm from which the hull is built are copies of like elements' compounds, so a missing competing phase is likelier than usual.", "In our tests on UO₂, CeO₂ and CeF₃, the gap in r²SCAN+U was about 1 to 3 eV too narrow (against the measured gaps in Chen and Kaltsoyannis, J. Phys. Chem. C 126, 11426, 2022; Lukens et al., Chemical Science, 2023; and Itoh et al., Journal of Luminescence, 2009).", "r²SCAN+U can choose the wrong magnetic order, or give one to a crystal that really has none."], "caution": "The crystal's structure or ground state is in some doubt; see the notes after the results.", "values": {"mean_charges_e": {"Ce": 2.16, "Cm": 2.16, "Zr": 2.68, "O": -1.38}, "mean_basin_volumes_Å3": {"Ce": 17.5, "Cm": 17.2, "Zr": 10.1, "O": 14.1}}, "structure": {"cell": {"a": 7.593, "b": 7.564, "c": 10.711}, "sites": [["Ce", "4a", 0, 0, 0], ["Cm", "4c", 0.25, 0.25, 0.25], ["Zr", "4b", 0, 0, 0.5], ["Zr", "4d", 0.25, 0.25, 0.75], ["O", "4e", 0, 0.25, 0.1271], ["O", "4e", 0, 0.25, 0.4155], ["O", "4e", 0, 0.25, 0.8339], ["O", "16j", 0.2079, 0.0402, 0.6257]], "relaxed_in": "r²SCAN+U (U = 1 eV on Ce)", "starting_structure": "a guess, made by putting other elements into another crystal's structure, with its cell estimated from like compounds, by learned potentials and a fit to DFT's volumes"}, "ground_state": {"method": "r²SCAN+U", "program": "our DFT code", "energy_above_hull_meV_per_atom": 0, "magnetic_order": "antiferromagnetic", "kind_of_order_is_decided_in_this_method": false}, "notes_on_the_results": {"notes": ["The remaining notes are on the crystal's structure and ground state.", "The magnetic order is undecided, since the lowest states are too close to rank with confidence."]}, "run_times": {"this_property": ["Our DFT code, r²SCAN+U single point with Bader charges (22 atoms, 5×5×5 k-mesh, spin-polarised): 2.5 min on 16 vCPUs (Intel Xeon)."]}}